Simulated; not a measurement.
{"series": "Reduction of Ti(IV) with 2 × L, at a net charge of +2, to Ti(III), with no proton", "what_changes": "the ligand L", "about": "These values are gathered from the members' own records, and the series may have further members that aren't given here. A pair of members is compared in the methods that have both. The methods disagree on it if two put it in opposite orders, each by more than any stated margin, and it's otherwise too close to tell if one is within that margin. Signs are counted likewise. A percentage is null where the mean size is within the margin. Agreement between methods doesn't show that they're right.", "quantities": [{"quantity": "standard potential against the hydrogen electrode, in V, with 12 outer waters", "methods_and_checks": ["Single points in def2-TZVPD and SMD water, with any CCSD(T) in a local approximation (DLPNO) and near its basis limit, on B3LYP-D4's structures and vibrations of the lowest forms that a learned potential proposed, at 25 °C. Any CCSD(T) has ωB97M-V's outer waters. All methods share their arrangements, which scatter by about 6 kJ/mol a solute, so small differences between members may be chance. Against 76 potentials that were measured, or follow from measured constants, ωB97M-V's values with 12 outer waters were 0.20 V off on average (34% of their mean size), with a mean error of +0.12. The other methods' average misses were: PBE0-D3(BJ) 0.19, r²SCAN-D4 0.31, CCSD(T) 0.08 (on 12). Between like-charged cases that differ only in the ion or the ligand, the 104 changes were off by 35% of their measured mean size, and 96% of the 83 of 0.2 V or more had the right sign. Within one oxidation state, the 46 changes were off by 14% of their measured mean size, and 100% of the 35 of 0.2 V or more had the right sign. The check of ωB97M-V, whose marks were 0.3 V, 50% and 85%, was passed."], "members": [{"member": "chloride", "note": "[TiCl₂(H₂O)₄]²⁺ + e⁻ ⇌ [TiCl₂(H₂O)₄]⁺.", "ωB97M-V": 1.08, "PBE0-D3(BJ)": 0.84, "r²SCAN-D4": 0.26}, {"member": "fluoride", "note": "[TiF₂(H₂O)₄]²⁺ + e⁻ ⇌ [TiF₂(H₂O)₄]⁺.", "ωB97M-V": 0.62, "PBE0-D3(BJ)": 0.46, "r²SCAN-D4": -0.13}], "agreement": {"margin": 0.05, "all methods": {"on_each_member's_sign": {"agree": 1, "disagree": 1}, "on_each_pair's_order": {"agree": 1, "disagree": 0}}, "PBE0-D3(BJ) against ωB97M-V": {"on_each_member's_sign": {"agree": 2, "disagree": 0}, "on_each_pair's_order": {"agree": 1, "disagree": 0}, "mean_difference": -0.2, "mean_absolute_difference_as_percent_of_the_mean_size": 23.5, "mean_absolute_difference_in_changes_between_members_as_percent_of_their_mean_size": 17.4}, "r²SCAN-D4 against ωB97M-V": {"on_each_member's_sign": {"agree": 1, "disagree": 1}, "on_each_pair's_order": {"agree": 1, "disagree": 0}, "mean_difference": -0.785, "mean_absolute_difference_as_percent_of_the_mean_size": 92.4, "mean_absolute_difference_in_changes_between_members_as_percent_of_their_mean_size": 15.2}}}, {"quantity": "standard potential against the hydrogen electrode, in V, with no outer waters", "methods_and_checks": ["Single points in def2-TZVPD and SMD water, with any CCSD(T) in a local approximation (DLPNO) and near its basis limit, on B3LYP-D4's structures and vibrations of the lowest forms that a learned potential proposed, at 25 °C. Each species' form was chosen by ωB97M-V, allowing for outer waters, and so needn't be its lowest without them, or in another method. Against 76 potentials that were measured, or follow from measured constants, ωB97M-V's values with no outer waters were 0.47 V off on average (83% of their mean size), with a mean error of +0.43. The other methods' average misses were: PBE0-D3(BJ) 0.36, r²SCAN-D4 0.27, LC-ωPBE-D3(BJ) 0.44, CCSD(T) 0.29 (on 12). Between like-charged cases that differ only in the ion or the ligand, the 104 changes were off by 29% of their measured mean size, and 99% of the 83 of 0.2 V or more had the right sign. Within one oxidation state, the 46 changes were off by 18% of their measured mean size, and 100% of the 35 of 0.2 V or more had the right sign. The check of ωB97M-V, whose marks were 0.3 V, 50% and 85%, was missed."], "members": [{"member": "chloride", "note": "[TiCl₂(H₂O)₄]²⁺ + e⁻ ⇌ [TiCl₂(H₂O)₄]⁺.", "ωB97M-V": 1.66, "PBE0-D3(BJ)": 1.28, "r²SCAN-D4": 0.78, "LC-ωPBE-D3(BJ)": 1.65}, {"member": "fluoride", "note": "[TiF₂(H₂O)₄]²⁺ + e⁻ ⇌ [TiF₂(H₂O)₄]⁺.", "ωB97M-V": 1.25, "PBE0-D3(BJ)": 0.95, "r²SCAN-D4": 0.46, "LC-ωPBE-D3(BJ)": 1.17}], "agreement": {"margin": 0.05, "all methods": {"on_each_member's_sign": {"agree": 2, "disagree": 0}, "on_each_pair's_order": {"agree": 1, "disagree": 0}}, "PBE0-D3(BJ) against ωB97M-V": {"on_each_member's_sign": {"agree": 2, "disagree": 0}, "on_each_pair's_order": {"agree": 1, "disagree": 0}, "mean_difference": -0.34, "mean_absolute_difference_as_percent_of_the_mean_size": 23.4, "mean_absolute_difference_in_changes_between_members_as_percent_of_their_mean_size": 19.5}, "r²SCAN-D4 against ωB97M-V": {"on_each_member's_sign": {"agree": 2, "disagree": 0}, "on_each_pair's_order": {"agree": 1, "disagree": 0}, "mean_difference": -0.835, "mean_absolute_difference_as_percent_of_the_mean_size": 57.4, "mean_absolute_difference_in_changes_between_members_as_percent_of_their_mean_size": 22.0}, "LC-ωPBE-D3(BJ) against ωB97M-V": {"on_each_member's_sign": {"agree": 2, "disagree": 0}, "on_each_pair's_order": {"agree": 1, "disagree": 0}, "mean_difference": -0.045, "mean_absolute_difference_as_percent_of_the_mean_size": 3.1, "mean_absolute_difference_in_changes_between_members_as_percent_of_their_mean_size": 17.1}}}]}